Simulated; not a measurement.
{"formula": "CaLa2Co9", "space_group": "R-3m", "property": "plasma frequency and Fermi velocity", "method": {"name": "r²SCAN", "program": "The DFT code and BoltzTraP2 26.3.1", "known_error": "In our tests on 28 metals, its plasma frequencies missed the measured ones by 13% in the median and were mostly too high, most of all in the magnets Fe and FeSn, at 1.7 and 2.6 times the measured."}, "notes": ["BoltzTraP2 interpolated the bands from 2128 irreducible k-points. The sums over the Fermi surface are at 300 K, without spin–orbit coupling. The plasma frequency is Drude's, unscreened. All electrons are taken to have one mean free path λ, which isn't calculated. Correlations that make electrons heavier are left out.", "These are the figures of the magnetic order that is given, and can change much with that order.", "The remaining notes are on the crystal's structure and ground state.", "r²SCAN puts the magnetic metals Cr, Fe and Co too low in energy beside many of their compounds, so one that has been made can seem unstable, most of all where that element is among its competing phases.", "r²SCAN can give a metal moments that are too large, or that the real one lacks, and can choose the wrong order."], "values": {"plasma_frequency_eV": 2.97, "rms_fermi_velocity_1e5_m_per_s": 2.77, "resistivity_times_mean_free_path_1e-16_ohm_m2": 18.0, "lowest_plasma_frequency_eV": 2.63, "highest_plasma_frequency_eV": 3.13, "resistivity_times_mean_free_path_along_best_axis_1e-16_ohm_m2": 14.9, "resistivity_times_mean_free_path_along_worst_axis_1e-16_ohm_m2": 31.0, "spin_polarisation_of_current_percent": 38}, "structure": {"cell": {"a": 5.132, "c": 24.446}, "sites": [["Ca", "3a", 0, 0, 0], ["La", "6c", 0, 0, 0.1423], ["Co", "3b", 0, 0, 0.5], ["Co", "6c", 0, 0, 0.3273], ["Co", "18h", 0.156, 0.844, 0.4103]], "relaxed_in": "r²SCAN", "starting_structure": "a calculated one from the Alexandria database"}, "ground_state": {"method": "r²SCAN", "program": "dft", "energy_above_hull_meV_per_atom": 109, "magnetic_order": "ferromagnetic"}, "notes_on_the_results": {"notes": ["The plasma frequency is 3.13 eV in the ab plane and 2.63 along c, with a root mean square of 2.97.", "The resistivity times λ is 14.9 × 10⁻¹⁶ Ω m² in the ab plane and 31.0 along c, with a harmonic mean of 18.0.", "The mean plasma frequency is 2.47 eV for the majority spin and 1.65 eV for the minority spin, which add in squares. In these sums the two spins have 0.18 and 0.50 states per eV and atom, with root-mean-square velocities of 4.45 and 1.80 × 10⁵ m/s. With one relaxation time, the current's spin polarisation is 38%, in favour of the majority spin."]}, "run_times": {"this_property": ["r²SCAN single point with band energies, 16 runs (12 atoms, 512 k-points, spin-polarised): from 37 s (bands at 355 k-points) to 91 s (bands at 354 k-points) on 16 vCPUs, summing to 16 min.", "BoltzTraP2, band interpolation and Boltzmann transport, 5 runs (12 atoms, 18 bands): from 8 s (58 irreducible k-points) to 42 s (2,128 irreducible k-points) on 4 vCPUs (AMD EPYC), summing to 79 s.", "Together these used 4.4 vCPU-hours."]}}